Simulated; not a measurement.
{"formula": "La2MgIn", "space_group": "Pmmm", "property": "Bader charges", "method": {"name": "r²SCAN, with Bader's analysis of the density", "program": "our DFT code", "known_error": "In our tests on over 100 crystals, our DFT code's and VASP's mean charges of an element differed by 0.01 e in the median, and by about 0.3 e at most, in perchlorates, where our DFT code's match a calculation with all the electrons."}, "notes": ["A Bader charge is not an oxidation state: in a salt it's usually smaller, and in an alloy it also counts how the atoms share the space.", "Our own script averages the atoms' charges, and gives any maximum of the density on a bond between two like atoms of a non-metal or metalloid to those atoms.", "Electrons between the atoms, as in an electride, count as an atom's unless the density has a maximum there."], "values": {"mean_charges_e": {"La": 0.9, "Mg": -0.31, "In": -1.49}, "mean_basin_volumes_Å3": {"La": 28.9, "Mg": 27.7, "In": 37.9}}, "structure": {"cell": {"a": 3.693, "b": 4.615, "c": 7.247}, "sites": [["La", "2q", 0, 0, 0.2638], ["Mg", "1f", 0.5, 0.5, 0], ["In", "1h", 0.5, 0.5, 0.5]], "relaxed_in": "r²SCAN", "starting_structure": "a calculated one from the Alexandria database"}, "ground_state": {"method": "r²SCAN", "program": "our DFT code", "energy_above_hull_meV_per_atom": 38, "magnetic_order": "none"}, "notes_on_the_results": {"notes": ["The remaining notes are on the crystal's structure and ground state.", "Another structure of this formula, one built by analogy with a form of Pr₂MgIn, in space group Fm-3m, lies 27 meV per atom below the crystal."]}, "run_times": {"this_property": ["Our DFT code, r²SCAN single point with Bader charges (4 atoms, 1,694 k-points): 64 s on 4 vCPUs (Intel Xeon)."]}}